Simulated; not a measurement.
{"formula": "U(BH4)3", "space_group": "Fm-3c", "property": "electric field gradients and quadrupole couplings", "method": {"name": "r²SCAN", "program": "dft", "known_error": "These runs use the DFT code's usual PAW data, as the ground state did."}, "notes": ["The gradients are for atoms at rest. Vzz is the tensor's principal value of largest size. A coupling is the size of eQVzz/h, for the isotope's tabulated quadrupole moment Q (Stone, IAEA, INDC(NDS)-0833, 2021).", "Spin–orbit coupling is left out, which can move the gradients at and beside U. In our tests it moved some heavy elements' by next to nothing, and Bi's in Bi₂Se₃ by over half.", "The gradients are those of the magnetic state, whose order, uneven filling of the orbitals or slight distortion can give a site a gradient or an asymmetry that the structure's symmetry forbids. Where it makes a site's atoms differ, the largest is given. An NQR line leaves out the hyperfine field of that order, which would split it.", "Our tests had no ²H.", "The remaining notes are on the crystal's structure and ground state.", "A partly filled 5f shell has several states in r²SCAN, and a calculation can end in one that is up to 0.1 eV per atom above the lowest, with another gap and another ranking of the magnetic orders.", "The ground state's moments on uranium are the spins alone, without the orbital moments that spin–orbit coupling brings. The real moments on uranium, and their order, may be quite different, or they may vanish.", "r²SCAN puts the filled 5f levels of uranium too high and the empty ones too low, so the real gap may be much wider than r²SCAN's.", "With spin–orbit coupling a gap in r²SCAN is usually too narrow, so it needn't be nearer the real one than the gap without.", "r²SCAN can choose the wrong magnetic order, or give one to a crystal that really has none."], "values": {"sites": {"U": {"Vzz_1e21_V_per_m2": 0.0}, "B": {"Vzz_1e21_V_per_m2": -0.26, "asymmetry": 0.0, "Vzz_axis": "along ⟨100⟩", "isotope": "11B", "quadrupole_coupling_size_MHz": 0.251, "highest_NQR_line_MHz": 0.125}, "H": {"Vzz_1e21_V_per_m2": 1.63, "asymmetry": 0.22, "isotope": "2H", "quadrupole_coupling_size_MHz": 0.113, "highest_NQR_line_MHz": 0.091}}}, "structure": {"cell": {"a": 11.362}, "sites": [["U", "8b", 0, 0, 0], ["B", "24c", 0.25, 0, 0], ["H", "96i", 0, 0.0898, 0.1897]], "relaxed_in": "r²SCAN", "starting_structure": "a calculated one from the Alexandria database"}, "ground_state": {"method": "r²SCAN", "program": "dft", "energy_above_hull_meV_per_atom": 0, "magnetic_order": "ferromagnetic"}, "notes_on_the_results": {"notes": ["Among the atoms of B, Vzz lies along 3 different directions.", "By Löwdin's projections in the DFT code, B's p orbital along the axis of Vzz holds 0.93 electrons, and the two across it 0.85 each on average. These counts move charge from anions to cations, so they compare only between sites with like neighbours, and to about 0.03 electron. In our tests an imbalance of under 0.2 electron followed the gradient poorly.", "The remaining notes are on the crystal's structure and ground state.", "The crystal's relaxation began in space group R-3c with 32 atoms in the primitive cell, and ended within 0.03 Å of the higher symmetry of space group Fm-3c."]}, "run_times": {"this_property": ["r²SCAN single point with electric field gradients (32 atoms, 128 k-points, spin-polarised): 1.8 min on 4 vCPUs (Intel Xeon).", "r²SCAN single point (32 atoms, 128 k-points, spin-polarised): 23 s on 16 vCPUs (Intel Xeon).", "Together these used 13 vCPU-minutes."]}}